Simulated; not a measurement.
{"formula": "EuSe", "space_group": "Fm-3m", "property": "the elastic constants, and the bulk, shear and Young's moduli", "method": {"name": "small strains, starting from the crystal as relaxed in r²SCAN", "program": "our DFT code", "run_in": "r²SCAN", "as_run": ["Our DFT code strained the relaxed crystal, in r²SCAN."], "in_general": "The cell is strained slightly along each independent direction, its atoms are relaxed, and the elastic constants are read from the stresses, in the ground state's own method and magnetic order. The moduli are Hill's means for a dense polycrystal at 0 K. They say how a perfect crystal gives at first, and nothing of when it yields or breaks. Our DFT code, VASP or ABINIT gives the forces and stresses, and our own scripts fit the constants to them. Outside our DFT code they also relax the atoms, and they correct VASP's stress for its cutoff.", "caveats": ["The ground state's runs didn't search the filling of the open d or f shell, so a state of lower energy, perhaps with a gap, may have been missed."]}, "notes": ["Our DFT code strained the relaxed crystal, in r²SCAN."], "values": {"bulk_modulus_in_GPa": 46, "shear_modulus_in_GPa": 34, "Young's_modulus_in_GPa": 82}, "structure": {"cell": {"a": 6.122}, "sites": [["Eu", "4a", 0, 0, 0], ["Se", "4b", 0.5, 0.5, 0.5]], "relaxed_in": "r²SCAN", "starting_structure": "a measured one from the Crystallography Open Database"}, "notes_on_the_results": {"notes": ["Elastic constants in GPa (atoms relaxed under strains of about 2%): C₁₁ = 121, C₁₂ = 9.3, C₄₄ = 24.3.", "A polycrystal, by Hill's mean: bulk modulus 46.4 GPa, shear modulus 34.1 GPa, Young's modulus 82.2 GPa, Poisson's ratio 0.20."]}, "run_times": {"this_calculation": ["Our DFT code, r²SCAN relaxation in a fixed cell for the elastic constants, 3 runs (2 atoms, 19×19×19 k-mesh, spin-polarised, 1 step): 17 to 67 s each on 16 vCPUs (Intel Xeon), summing to 2.2 min."]}}